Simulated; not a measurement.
{"formula": "Li4IrTcO6", "space_group": "C2", "property": "relaxed structure and formation energy", "method": {"name": "r²SCAN", "program": "dft", "known_error": "On oxides and halides in our tests, it missed measured formation enthalpies by 0.07 eV per atom and volumes by 1% on average. Its competing phases and elements may have used any of our builds. Put on one zero, their energies agreed within 0.13 meV per atom in nine of ten, but about one magnetic run in fifty ended in another state."}, "notes": ["A learned potential took the relaxation's first steps, and DFT finished it. No distortion of lower symmetry was looked for, except any that an order of spins or orbitals brings, so the crystal may be unstable against one.", "The values with spin–orbit coupling rest on a further run, with no atom moved and the spins started along c. All the others leave it out.", "The hull is built from a list of measured and predicted phases of these elements, in the same method. Most of those were relaxed by a learned potential and then loosely by DFT, which in a few left the potential's cell as it was.", "In our tests the cohesive energies of 22 transition metals missed by 0.4 eV per atom on average, and a compound carries its elements' errors in proportion.", "The density takes Tc's mass number as 98.", "A label such as Li1 counts that element's sites, in the structure's order.", "The formation energy is relative to bcc Li, fcc Ir, hcp Tc and O₂ molecules.", "Our list of phases has no other structure of this formula, so none was compared.", "Technetium has no stable isotope, so this crystal is radioactive.", "r²SCAN can choose the wrong magnetic order, or give one to a crystal that really has none."], "caution": "Some of these results are doubtful; see the notes after them.", "values": {"formation_energy_eV_per_atom": -1.785, "energy_above_hull_meV_per_atom": 9, "cohesive_energy_eV_per_atom": 4.85, "band_gap_eV": 0.86, "gap_is_direct": false, "least_direct_gap_eV": 0.87, "density_g_per_cm3": 6.43, "volume_Å3_per_atom": 8.91, "magnetic_order": "ferromagnetic", "kind_of_order_is_decided_in_this_method": false, "net_moment_μB_per_formula_unit": 2.0, "formation_energy_with_spin_orbit_eV_per_atom": -1.79, "band_gap_with_spin_orbit_eV": 0.79, "dimensions_of_bonding": 3, "is_polar": true, "nearest_neighbours_Å": {"Tc–O": 1.98, "Li–O": 1.99, "Ir–O": 2.03}, "neighbours": {"Li1": "6 O (2 at 2.09, 2 at 2.13 and 2 at 2.18 Å) [LiO₆ octahedron, angles 85 to 97°]", "Li2 and Li3": "6 O at 1.99 to 2.25 Å [LiO₆ octahedron, uneven bonds, angles 83 to 100°]", "Li4": "6 O (2 at 2.00, 2 at 2.04 and 2 at 2.18 Å) [LiO₆ octahedron]", "Ir": "6 O (4 at 2.03 and 2 at 2.07 Å) and 1 Tc at 2.58 Å [IrO₆ octahedron, angles 82 to 98°]", "Tc": "6 O (2 at 1.98, 2 at 2.02 and 2 at 2.03 Å) and 1 Ir at 2.58 Å [TcO₆ octahedron, angles 83 to 102°]", "O1": "4 Li at 2.00 to 2.21 Å, 1 Tc at 2.02 Å and 1 Ir at 2.07 Å", "O2 and O3": "1 Tc at 1.98 to 2.03 Å, 4 Li at 1.99 to 2.25 Å and 1 Ir at 2.03 Å"}, "shortest_distances_of_other_pairs_Å": {"Li–Li": 2.76, "Li–Ir": 2.89, "Li–Tc": 2.9}, "lowest_mixture_of_other_formulas": [{"formula": "Li3TcO4", "space_group": "Pmmn", "share_of_atoms": 0.667, "formation_energy_eV_per_atom": -2.018, "structure_is_from": "OQMD"}, {"formula": "Li2IrO3", "space_group": "C2/m", "share_of_atoms": 0.25, "formation_energy_eV_per_atom": -1.557, "structure_is_by_analogy": true}, {"formula": "IrO2", "space_group": "P4_2/mnm", "share_of_atoms": 0.062, "formation_energy_eV_per_atom": -0.949, "structure_is_from": "the Materials Project"}, {"formula": "Ir", "share_of_atoms": 0.021}], "energy_above_that_mixture_meV_per_atom": 9}, "structure": {"cell": {"a": 5.195, "b": 8.422, "c": 5.207, "beta": 110.11}, "sites": [["Li", "2a", 0, 0, 0], ["Li", "2a", 0, 0.3278, 0], ["Li", "2a", 0, 0.656, 0], ["Li", "2b", 0, 0.4967, 0.5], ["Ir", "2b", 0, 0.149, 0.5], ["Tc", "2b", 0, 0.8432, 0.5], ["O", "4c", 0.241, 0.6685, 0.7242], ["O", "4c", 0.2468, 0.4915, 0.2367], ["O", "4c", 0.2496, 0.3216, 0.7228]], "relaxed_in": "r²SCAN", "before_relaxation": {"source": "a calculated one from the Open Quantum Materials Database", "space_group": "C2", "cell": {"a": 5.159, "b": 8.502, "c": 5.161, "beta": 109.49}, "sites": [["Li", "2a", 0, 0, 0], ["Li", "2a", 0, 0.327, 0], ["Li", "2a", 0, 0.6561, 0], ["Li", "2b", 0, 0.4958, 0.5], ["Ir", "2b", 0, 0.1481, 0.5], ["Tc", "2b", 0, 0.8431, 0.5], ["O", "4c", 0.2392, 0.6678, 0.7287], ["O", "4c", 0.245, 0.4913, 0.2351], ["O", "4c", 0.246, 0.3209, 0.7281]]}}, "notes_on_the_results": {"notes": ["Another state ties with parallel spins, which are shown by convention.", "Through their 6 O, Li1 to Li3 each share edges with 8 Li, 2 Ir and 2 Tc, and corners with 2 Li (Li–O–Li 172 to 176°), 2 Ir and 2 Tc. Through its 6 O, Li4 shares edges with 6 Li, 3 Ir and 3 Tc, and corners with 6 Li (Li–O–Li 172 to 176°). Through its 6 O, Ir shares edges with 9 Li and 3 Tc, and corners with 6 Li. Through its 6 O, Tc shares edges with 9 Li and 3 Ir, and corners with 6 Li.", "The magnetic order is undecided, since the lowest states are too close to rank with confidence.", "The gap depends on the order: in r²SCAN and on the same k-points, another state, with opposed spins and no net moment, has a gap that is 0.14 eV wider.", "The band gap is indirect, from a point near k = (0.41, 0, −0.55) to the zone-boundary point k = (0.5, 0.5, −0.5). Both edges of the gap belong to the majority spin. The least direct gap within one spin lies at the zone-boundary point k = (0.5, 0.5, −0.5). Here k is in the reciprocal axes of the conventional cell.", "Without a U, the gap in r²SCAN of a compound with moments on an open d shell can be several times too narrow."]}, "run_times": {"relaxation_and_ground_state": ["The learned potential PET-MAD, first guess at the structure, which DFT may not use (12 atoms): 13 s on 4 vCPUs (AMD EPYC).", "r²SCAN single point, 8 runs (12 atoms): from 12 s (5×5×5 k-mesh, light settings) to 22 s (180 k-points, spin-polarised, light settings) on 4 vCPUs (Intel Xeon), summing to 2.4 min.", "r²SCAN single point, 9 runs (spin-polarised): from 7 s (24 atoms, 75 k-points, light settings) to 33 s (24 atoms, 90 k-points, light settings) on 16 vCPUs (Intel Xeon), summing to 2.8 min.", "r²SCAN relaxation (12 atoms, 180 k-points, spin-polarised, 7 steps): 13 s on 16 vCPUs (Intel Xeon).", "r²SCAN single point with band energies, 3 runs (12 atoms, 392 k-points, spin-polarised): from 18 s (bands at 27 k-points) to 28 s (bands at 370 k-points) on 16 vCPUs (Intel Xeon), summing to 68 s.", "r²SCAN single point with band energies (12 atoms, 5×5×5 k-mesh, bands at 19 k-points, spin-polarised): 24 s on 4 vCPUs (Intel Xeon).", "r²SCAN+SOC single point with band energies (12 atoms, 5×5×5 k-mesh, bands at 19 k-points): 16 s on 16 vCPUs (Intel Xeon).", "Together these used 83 vCPU-minutes."]}}